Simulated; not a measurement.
{"formula": "Y6MgPd2", "space_group": "Immm", "property": "electric field gradients and quadrupole couplings", "method": {"name": "r²SCAN", "program": "our DFT code", "known_error": "In our tests on 74 crystals, none a known magnet or with a U, 83 quadrupole couplings lay typically 10% from the measured ones, but small ones can be far off, and in four salts with nearly degenerate d orbitals Fe's Mössbauer splittings were mostly 1.6 to 3 times too large."}, "notes": ["The gradients are for atoms at rest. Vzz is the tensor's principal value of largest size. A coupling is the size of eQVzz/h, for the isotope's tabulated quadrupole moment Q (Stone, IAEA, INDC(NDS)-0833, 2021). A site's number counts its element's sites in the structure's order.", "The gradients are those of the magnetic state, whose order, uneven filling of the orbitals or slight distortion can give a site a gradient or an asymmetry that the structure's symmetry forbids. Where it makes a site's atoms differ, the largest is given. An NQR line leaves out the hyperfine field of that order, which would split it."], "caution": "Some of these results are doubtful; see the notes after them.", "structure": {"cell": {"a": 9.504, "b": 9.839, "c": 10.506}, "sites": [["Y", "8l", 0, 0.1974, 0.2349], ["Y", "8m", 0.3019, 0, 0.3243], ["Y", "8n", 0.2917, 0.1827, 0], ["Mg", "2a", 0, 0, 0], ["Mg", "2c", 0.5, 0.5, 0], ["Pd", "4g", 0, 0.3414, 0], ["Pd", "4j", 0.5, 0, 0.1316]], "relaxed_in": "r²SCAN", "starting_structure": "a calculated one from the Alexandria database"}, "values": {"sites": {"Y1": {"Vzz_1e21_V_per_m2": 3.11, "asymmetry": 0.93}, "Y2": {"Vzz_1e21_V_per_m2": -1.67, "asymmetry": 0.14}, "Y3": {"Vzz_1e21_V_per_m2": -5.56, "asymmetry": 0.23}, "Mg1": {"Vzz_1e21_V_per_m2": -0.78, "asymmetry": 0.79, "Vzz_axis": "along a", "isotope": "25Mg", "quadrupole_coupling_size_MHz": 3.73, "highest_NQR_line_MHz": 1.02}, "Mg2": {"Vzz_1e21_V_per_m2": -0.31, "asymmetry": 0.13, "Vzz_axis": "along c", "isotope": "25Mg", "quadrupole_coupling_size_MHz": 1.48, "highest_NQR_line_MHz": 0.443}, "Pd1": {"Vzz_1e21_V_per_m2": 14.1, "asymmetry": 0.18, "isotope": "105Pd", "quadrupole_coupling_size_MHz": 226, "highest_NQR_line_MHz": 67.3}, "Pd2": {"Vzz_1e21_V_per_m2": -14.0, "asymmetry": 0.74, "isotope": "105Pd", "quadrupole_coupling_size_MHz": 223, "highest_NQR_line_MHz": 61.7}}}, "ground_state": {"method": "r²SCAN", "program": "our DFT code", "energy_above_hull_meV_per_atom": 12, "magnetic_order": "ferromagnetic", "kind_of_order_is_decided_in_this_method": false}, "notes_on_the_results": {"notes": ["The gradient at Pd1 and Pd2 is what is left of large parts that cancel. In our repeats of gradients over 0.3 × 10²¹ V/m² that passed our other checks, our DFT code's and VASP's sizes differed by over a quarter at 3 of 36 sites of Pd and 12 of 55 of Pt.", "At Y1, Y2, Y3, Pd1 and Pd2, a coarser mesh of k-points may change the gradient by up to a quarter, or by 0.04 × 10²¹ V/m² where it is small.", "Where the asymmetry is near 1, Vzz's sign and axis say little.", "The remaining notes are on the crystal's structure and ground state.", "DFT often gives a metal weak moments that the real one lacks, so this one's may not be real."]}, "run_times": {"this_property": ["Our DFT code, r²SCAN single point with electric field gradients, 2 runs (18 atoms, spin-polarised): 75 s (192 k-points) and 2.0 min (384 k-points) on 16 vCPUs (AMD EPYC)."]}}